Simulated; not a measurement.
{"formula": "SrAg2", "space_group": "Imma", "property": "optical response and colour of a metal", "method": {"name": "r²SCAN", "program": "dft", "known_error": "In our tests on 21 metals, its reflectance near 633 nm missed the measured one by 4 percentage points in the median, but by 19 to 28 in copper, TiN and AuAl₂, and in an earlier test by 38 in VN."}, "notes": ["The spectrum is that of independent particles, without local fields or spin–orbit coupling. The free electrons' damping isn't calculated, but taken as 0.1 eV. The transitions between bands are smeared by 0.1 eV, and their lifetimes, which would smooth peaks and dips, are left out.", "A reflectance is a flat surface's at normal incidence, and the colour is that of its mirror reflection in daylight. They and ε are means over polarisations. The film is free-standing and has that mean ε, and the sunlight is AM1.5G. The sphere is far smaller than the wavelength, and a value for a range is a mean over photon energy.", "r²SCAN puts the filled d bands of Ag too high, so any transitions from them begin too low, in a true metal by some tenths of an eV.", "The lowest plasmon is taken as the first energy at which ε₁ rises through zero with an ε₂ under 2, or under 5 if that zero is sharp. The strongest peak of energy loss can lie far higher."], "caution": "The crystal's structure or ground state is in some doubt; see the notes after the results.", "structure": {"cell": {"a": 4.809, "b": 7.703, "c": 8.27}, "sites": [["Sr", "4e", 0, 0.25, 0.0448], ["Ag", "8h", 0, 0.0548, 0.6629]], "relaxed_in": "r²SCAN", "starting_structure": "a measured one from the Crystallography Open Database"}, "values": {"unscreened_plasma_energy_of_free_electrons_eV": 4.56, "least_unscreened_plasma_energy_over_polarisations_eV": 4.1, "polarisation_of_plasmon_and_onset": "along a", "lowest_plasmon_eV": 7.46, "interband_onset_eV": null, "reflectance_percent": {"450 nm": 66, "550 nm": 66, "633 nm": 63, "650 nm": 63}, "permittivity_at_633_nm": {"ε1": -10, "ε2": 15}, "interband_ε2": {"0.5 eV": 55, "0.75 eV": 31, "1 eV": 18, "1.25 eV": 18, "1.5 eV": 19, "2 eV": 14, "3 eV": 4.5, "5 eV": 3.7}, "plasmonic_quality_−ε1/ε2_at_633_nm": 0.66, "colour_CIELAB": {"L*": 85, "a*": -3, "b*": 0, "C*": 3}, "sunlight_absorbed_by_an_opaque_piece_percent": 34, "daylight_through_a_10_nm_film_percent": 34, "width_of_hyperbolic_range_eV": 0.0, "absorption_of_a_small_sphere_in_water_um2_per_um3": {"400 to 700 nm": 30, "700 to 1350 nm": 7.1}, "mean_interband_ε2_from_800_to_2500_nm": 25}, "ground_state": {"method": "r²SCAN", "program": "dft", "energy_above_hull_meV_per_atom": 0, "magnetic_order": "none"}, "notes_on_the_results": {"notes": ["The free electrons' plasma energy is 4.56 eV (5.0 along a, 4.1 along b and 4.5 along c). The plasmon is given for light polarised along a, where the crystal conducts best. That polarisation's ε₁ first rises through zero at 4.15 eV, but with an ε₂ of 2.1 that is too damped to count as a plasmon. With such a loss a zero counts only if its width is under a fifth of its energy, and this one's is 1.35 eV. The lowest zero that is sharp, or has little loss, is the plasmon at 7.46 eV. By axis, the lowest plasmons are: 7.46 eV (a zero at 4.15 eV is too damped) along a, none under 8 eV (a zero at 4.49 eV is too damped) along b and 7.47 eV (a zero at 4.16 eV is too damped) along c.", "Up to 8 eV, the mean ε₂ of the transitions between bands has a local peak of 3.8 at 5.2 eV. For light polarised along a, the ε₂ of the transitions between bands is already over 1 at 0.3 eV, the lowest energy that is looked at, so no onset is given. A clear window, in which it stays under 1 just above the plasmon, is looked for only where the plasmon lies under 5 eV.", "At 633 nm, by axis, ε is −13 + 16i along a, −2.5 + 12i along b and −15 + 18i along c. Depending on the polarisation, it reflects 70% along a, 50% along b and 71% along c, a contrast of 21 points.", "Between 0.5 and 5 eV, a small sphere of it in water absorbs with its most prominent peak at 3.49 eV, where its cross-section for each volume is 127 μm² per μm³ and ε is −2.6 + 2.0i for the polarisation that absorbs most. The sphere's plasmon needs ε₁ near −3.5 and a small ε₂.", "From 5.12 eV to 5.86 eV, ε₁ is negative for one polarisation and positive for another, and that is the widest of several such stretches. But to count as hyperbolic it has to be larger in size than ε₂ in both, and no such range is 0.05 eV wide. Within that stretch it comes nearest at 5.48 eV, where ε is −1.0 + 3.8i along a, 0.92 + 3.5i along b and −0.55 + 3.8i along c.", "The remaining notes are on the crystal's structure and ground state.", "Learned potentials relaxed some other structures of this formula and put them higher, and DFT didn't calculate them, so one may still be lower."]}, "run_times": {"this_property": ["r²SCAN single point with independent-particle optics (6 atoms, 384 k-points, 53 empty bands): 26 min on 4 vCPUs (Intel Xeon)."]}}